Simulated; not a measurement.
{"formula": "FeCo2Ni", "space_group": "Cmme", "property": "magnetocrystalline anisotropy and orbital moments", "method": {"name": "r²SCAN with spin–orbit coupling, in the projected form, by second variation, summed by tetrahedra", "program": "dft", "known_error": "On 20 ferromagnetic metals in our tests, given their measured structures and orders, it had the measured easy direction for 16 and the anisotropy constant within a factor of two for 10, but another order can reverse its sign. r²SCAN has no unique form for spins that can tilt. On 60 random magnets with small cells, in the DFT code but with smearing, older PAW data and coarser k-meshes, the spin–orbit part in its multicollinear form, which we trust less, differed from the projected form's by a median of 21%, and had the other sign for 6. In the projected form, second variation came within 10% of self-consistent runs for 56 of the 58 of those that had both."}, "notes": ["The anisotropy field is 2K/M, the magnetic hardness is √(K/μ₀M²), and the bound on the energy product is for a coercivity as large as that field.", "The anisotropy is for 0 K, and includes the dipolar energy. We haven't tested the orbital moments against measurements.", "An element's sites are numbered as they come in the structure.", "The remaining notes are on the crystal's structure and ground state.", "r²SCAN puts the magnetic metals Cr, Fe and Co too low in energy beside many of their compounds, so one that has been made can seem unstable, most of all where that element is among its competing phases.", "r²SCAN can give a metal moments that are too large, or that the real one lacks, and can choose the wrong order."], "caution": "The crystal's structure or ground state is in some doubt; see the notes after the results.", "values": {"anisotropy_constant_MJ_per_m3": 0.54, "anisotropy_energy_meV_per_magnetic_atom": 0.037, "easy_axis": "c", "direction_is_clear_of_the_k_point_error": true, "anisotropy_field_T": 0.71, "magnetic_hardness_parameter": 0.43, "bound_on_the_energy_product_kJ_per_m3": 675, "spin_magnetisation_T": 1.91, "orbital_moments_μB": {"spins along c": {"Fe": 0.054, "Co1": 0.078, "Co2": 0.086, "Ni": 0.045}, "spins along b": {"Fe": 0.052, "Co1": 0.075, "Co2": 0.076, "Ni": 0.045}}}, "structure": {"cell": {"a": 4.99, "b": 6.993, "c": 5.039}, "sites": [["Fe", "4g", 0, 0.25, 0.2581], ["Co", "4a", 0.25, 0, 0], ["Co", "4g", 0, 0.25, 0.7584], ["Ni", "4b", 0.25, 0, 0.5]], "relaxed_in": "r²SCAN", "starting_structure": "a calculated one from the Alexandria database"}, "ground_state": {"method": "r²SCAN", "program": "dft", "energy_above_hull_meV_per_atom": 84, "magnetic_order": "ferromagnetic"}, "notes_on_the_results": {"notes": ["Spin–orbit coupling is added to the collinear state by second variation. In r²SCAN the spin moments within atomic spheres are Fe 2.98, Co1 1.89, Co2 1.97, Ni 0.77 μB. The magnetic atoms are taken to be those of Fe, Co1, Co2 and Ni.", "The easiest direction is c. Spins along b cost 0.0369 meV per magnetic atom more, and along a, the hardest, 0.0375. The barrier between the first two is K = 0.54 MJ/m³, to within about 0.02 from the k-points and how they are summed.", "In meV per magnetic atom, the energy along b less that along c is made of +0.0347 from spin–orbit coupling in second variation with smearing, +0.0003 from removing the smearing and +0.0019 from the dipolar fields between the atoms (without a sample's shape). Half the change in each element's spin–orbit energy is Fe +0.0148, Co +0.0431, Ni −0.0230. That splits what two elements cause together equally between them, and would add up to the first part if second order were exact.", "Orbital moments are means over a site's atoms, projected on orthogonalised (Löwdin) atomic orbitals, in second variation, and positive where parallel to the atom's spin.", "The dipolar part is summed over the spin density of the run without spin–orbit coupling. It leaves out each atom's field on itself, taking an atom to be all the points that lie nearest to it. With touching spheres as the atoms, it would be +0.0018 meV per magnetic atom, in place of +0.0019.", "In its projected form, r²SCAN sees the spin density only along the direction that is being tested, so a tilt of the spins away from that direction has no exchange field.", "The finest k-mesh has 4,096 points. The directions' energies are summed on it by tetrahedra, which have no smearing but converge more slowly with the k-mesh. The density, the spin and orbital moments and the elements' shares have a Gaussian smearing of 0.1 eV. The PAW data and the cutoff, of 561 eV, are the defaults of the DFT code.", "The remaining notes are on the crystal's structure and ground state.", "Another structure of this formula, one from Alexandria in space group P4/mmm, lies 18 meV per atom below the crystal."]}, "run_times": {"this_property": ["r²SCAN single point (8 atoms, 512 k-points, spin-polarised): 32 s on 4 vCPUs (Intel Xeon).", "NumPy and SciPy, dipolar sum over the spin density: 3 s on 4 vCPUs (Intel Xeon).", "r²SCAN single point with force-theorem magnetic anisotropy, continued from the converged state (8 atoms, 512 k-points, 4,096-point k-mesh for the non-self-consistent bands, spin-polarised): 5.6 min on 4 vCPUs (Intel Xeon).", "Together these used 25 vCPU-minutes."]}}